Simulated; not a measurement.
{"formula": "YAuGeS3", "space_group": "Cmcm", "property": "relaxed structure and formation energy", "method": {"name": "r²SCAN", "program": "dft", "known_error": "On compounds other than oxides and halides in our tests, it missed measured formation enthalpies by 0.06 eV per atom and volumes by 1.6% on average. Its competing phases and elements may have used any of our builds. Put on one zero, their energies agreed within 0.13 meV per atom in nine of ten, but about one magnetic run in fifty ended in another state."}, "notes": ["A learned potential took the relaxation's first steps, and DFT finished it. No distortion of lower symmetry was looked for, except any that an order of spins or orbitals brings, so the crystal may be unstable against one.", "The values with spin–orbit coupling rest on a further run, with no atom moved. All the others leave it out.", "The hull is built from a list of measured and predicted phases of these elements, in the same method. Most of those were relaxed by a learned potential and then loosely by DFT, which in a few left the potential's cell as it was.", "In our tests the cohesive energies of 22 transition metals missed by 0.4 eV per atom on average, and a compound carries its elements' errors in proportion.", "A label such as S1 counts that element's sites, in the structure's order.", "Our list of phases has no other structure of this formula, so none was compared."], "structure": {"cell": {"a": 3.967, "b": 13.733, "c": 10.06}, "sites": [["Y", "4a", 0, 0, 0], ["Au", "4c", 0, 0.3393, 0.25], ["Ge", "4c", 0, 0.6887, 0.25], ["S", "4c", 0, 0.0732, 0.25], ["S", "8f", 0, 0.3635, 0.0208]], "relaxed_in": "r²SCAN", "before_relaxation": {"source": "a calculated one from the Open Quantum Materials Database", "space_group": "Cmcm", "cell": {"a": 3.985, "b": 13.839, "c": 10.08}, "sites": [["Y", "4a", 0, 0, 0], ["Au", "4c", 0, 0.342, 0.25], ["Ge", "4c", 0, 0.6898, 0.25], ["S", "4c", 0, 0.0744, 0.25], ["S", "8f", 0, 0.3643, 0.0194]]}}, "values": {"formation_energy_eV_per_atom": -1.026, "energy_above_hull_meV_per_atom": 128, "cohesive_energy_eV_per_atom": 4.41, "band_gap_eV": 1.01, "gap_is_direct": false, "least_direct_gap_eV": 1.07, "density_g_per_cm3": 5.51, "volume_Å3_per_atom": 22.83, "magnetic_order": "none", "formation_energy_with_spin_orbit_eV_per_atom": -1.023, "band_gap_with_spin_orbit_eV": 0.99, "least_direct_gap_with_spin_orbit_eV": 1.05, "dimensions_of_bonding": 3, "is_polar": false, "nearest_neighbours_Å": {"Au–S": 2.33, "Ge–S": 2.54, "Y–S": 2.71}, "neighbours": {"Y": "6 S (2 at 2.71 and 4 at 2.74 Å) [YS₆ octahedron, angles 79 to 101°]", "Au": "2 S at 2.33 Å (164° apart) and 2 Ge at 2.87 Å", "Ge": "4 S (2 at 2.54 and 2 at 2.82 Å) and 2 Au at 2.87 Å [GeS₄, all to one side, with angles of 81, 103 and 151°]", "S1": "2 Ge at 2.54 Å and 2 Y at 2.71 Å", "S2": "1 Au at 2.33 Å, 2 Y at 2.74 Å and 1 Ge at 2.82 Å"}, "shortest_distances_of_other_pairs_Å": {"Y–Au": 3.89, "Y–Y": 3.97, "Au–Au": 3.97, "Ge–Ge": 3.97}, "lowest_mixture_of_other_formulas": [{"formula": "Y2S3", "space_group": "Ia-3", "share_of_atoms": 0.417, "formation_energy_eV_per_atom": -2.408, "structure_is_by_analogy": true}, {"formula": "GeS2", "space_group": "P2_1/c", "share_of_atoms": 0.375, "formation_energy_eV_per_atom": -0.402, "structure_is_from": "the Materials Project"}, {"formula": "Au", "share_of_atoms": 0.167}, {"formula": "Ge", "share_of_atoms": 0.042}], "energy_above_that_mixture_meV_per_atom": 128}, "notes_on_the_results": {"notes": ["Through its 6 S, Y shares edges with 2 Y and 4 Ge, and corners with 2 Y (Y–S–Y 136°). Through its 4 S, Ge shares edges with 4 Y, and corners with 2 Ge (Ge–S–Ge 103°). That count leaves out Au.", "The formation energy is relative to hcp Y (ferromagnetic in r²SCAN, unlike the real metal; the moments lower that metal by about 40 meV per Y atom), fcc Au, diamond Ge and orthorhombic S₈.", "The Y₂S₃ in the mixture lies 9 meV per atom below a measured form, which is in space group P2_1/m (COD 4030479).", "No moments survive from a start with parallel spins.", "The band gap is indirect, from Γ to a point near k = (0, 0.51, 0). At their nearest, the two edges' k-points lie 0.23 Å⁻¹ apart. The least direct gap lies at Γ. Here k is in the reciprocal axes of the conventional cell.", "At its size, the gap in r²SCAN is typically 20 to 40% too narrow, by our tests, and can be under half the real one."]}, "run_times": {"relaxation_and_ground_state": ["The learned potential PET-MAD, first guess at the structure, which DFT may not use (12 atoms): 9 s on 4 vCPUs (Intel Xeon).", "r²SCAN single point, 3 runs (12 atoms): from 6 s (24 k-points) to 22 s (144 k-points) on 4 vCPUs (Intel Xeon), summing to 46 s.", "r²SCAN relaxation (12 atoms, 48 k-points, 6 steps): 16 s on 4 vCPUs (Intel Xeon).", "r²SCAN single point with band energies (12 atoms, 48 k-points, bands at 67 k-points): 13 s on 16 vCPUs (Intel Xeon).", "r²SCAN single point with band energies, 2 runs (12 atoms, 48 k-points): 8 s (bands at 7 k-points) and 15 s (bands at 12 k-points) on 4 vCPUs (Intel Xeon).", "r²SCAN+SOC single point with band energies (12 atoms, 24 k-points, bands at 10 k-points): 13 s on 16 vCPUs (Intel Xeon).", "Together these used 13 vCPU-minutes."]}}